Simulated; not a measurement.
{"formula": "Cs2Pd3ScF12", "space_group": "R-3m", "property": "orbital make-up of the electronic states", "method": {"name": "r²SCAN, with Löwdin's projections of the states", "program": "our DFT code", "known_error": "In our tests on 61 crystals, our DFT code and VASP agreed within 0.05 eV on a centre and 1 point on a share nine times in ten, but another choice of orbitals often changes a share by 10 to 60% of itself, and typically moves a centre by 0.1 eV, or by 0.3 for an early metal's d and 0.7 for a metal's p."}, "notes": ["Our DFT code projects the states on free atoms' orbitals, made orthogonal by Löwdin's method, and our own script averages over energy, so counts and shares are approximate.", "A shell's centre is the mean energy of the middle 80% of its filled states, over all its element's atoms, and its marks are the means around their 10% and 90% points. Its count includes its share of the bonds, so a formally empty shell has one too.", "What a shell has below the lowest energy that is counted, as in the 2s bands of N, O and F, is left out, so its count can be short.", "Energies are from the Fermi level, and states are counted down to −12 eV, or −17 for Cs 5p. A shell may have gaps between its marks, so its centre is a mean and needn't be a level. Weight in a distant band can pull a mark far out, and the centre too.", "Densities of states are of both spins, and are converged to about 5%, except beside narrow peaks and in dips. Those at the Fermi level are averaged over about 0.1 eV, so beside a steep edge they take in its tail.", "The empty d shell of Cs isn't projected on, though those of Ca, Sr and Ba are. So the other atoms' figures take in part of that weight, and can read up to about a fifth higher than they would beside one of those three.", "The rest of the states lies in shells that aren't named, such as most elements' outer s, or in no orbital, as between the atoms. Most metals' empty p shells aren't projected on, so their neighbours' counts and shares take in part of that weight.", "The d shell of Sc is wide enough to take in part of the neighbours' states, so its weight in the filled states and at the Fermi level can be too high.", "These states are calculated without spin–orbit coupling, which would split Cs 5p.", "The remaining notes are on the crystal's structure and ground state.", "Without a U, r²SCAN can turn an insulating oxide or halide with moments into a metal.", "r²SCAN can give a metal moments that are too large, or that the real one lacks, and can choose the wrong order."], "structure": {"cell": {"a": 7.543, "c": 19.295}, "sites": [["Cs", "6c", 0, 0, 0.3723], ["Pd", "9d", 0.5, 0, 0.5], ["Sc", "3a", 0, 0, 0], ["F", "18h", 0.1284, 0.8716, 0.9428], ["F", "18h", 0.1335, 0.8665, 0.1962]], "relaxed_in": "r²SCAN", "starting_structure": "a calculated one from the Alexandria database"}, "values": {"filled_shells": {"Cs 5p": {"electrons_per_atom": 6.0, "centre_eV": -7.4, "lower_mark_eV": -7.5, "upper_mark_eV": -6.9}, "Pd 4d": {"electrons_per_atom": 8.1, "centre_eV": -2.67, "lower_mark_eV": -6.1, "upper_mark_eV": -1.0}, "Sc 3d": {"electrons_per_atom": 1.0, "centre_eV": -4.99, "lower_mark_eV": -6.1, "upper_mark_eV": -3.3}, "F 2p": {"electrons_per_atom": 5.6, "centre_eV": -4.46, "lower_mark_eV": -6.1, "upper_mark_eV": -2.7}}, "states_at_the_fermi_level_per_eV_per_atom": 0.014, "mean_states_per_eV_per_atom_in_ranges_from_the_fermi_level": {"−1.5 to 0 eV": 0.37, "−0.3 to 0 eV": 0.14, "0 to 0.3 eV": 0.068, "0 to 1.5 eV": 0.14}, "shares_at_the_fermi_level_percent": {"Pd 4d": 55, "F 2p": 41, "the rest": 4}, "states_at_the_fermi_level_per_eV_per_atom_of_its_element": {"Pd 4d": 0.048, "Sc 3d": 0.0, "F 2p": 0.009}}, "ground_state": {"method": "r²SCAN", "program": "our DFT code", "energy_above_hull_meV_per_atom": 29, "magnetic_order": "antiferromagnetic"}, "notes_on_the_results": {"notes": ["Within 1.5 eV of the Fermi level the density of states, per eV and atom and averaged over about 0.1 eV, is highest (1.22) at the lower end of that range. Unaveraged, it is under 0.002, as in a gap or a very light band, from about +0.82 to +1.08 eV."]}, "run_times": {"this_property": ["Our DFT code, r²SCAN single point with density of states (36 atoms, 5×5×5 k-mesh, 10×10×10 k-mesh for the density of states, spin-polarised): 83 s on 16 vCPUs (AMD EPYC)."]}}